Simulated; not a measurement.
{"formula": "Ba2SrGa2As4", "space_group": "C2/m", "property": "Seebeck coefficient against doping and temperature", "of": {"carriers": "holes"}, "method": {"name": "Boltzmann equation at a constant relaxation time, on HSE06's bands with spin–orbit coupling, as our own script fitted them to its levels and r²SCAN's", "program": "The DFT code and BoltzTraP2 26.3.1", "known_error": "In our tests on 16 doped crystals with gaps under 1 eV in r²SCAN, it missed 66 measured coefficients by 20 μV/K in the median, and nine in ten by under 70."}, "notes": ["BoltzTraP2 interpolated the bands from 435 k-points that symmetry leaves distinct, and misses further points near the edges by about 1 meV.", "The undoped values hang on the gap, and the coefficient above all on the assumption that electrons and holes have the same relaxation time. At 300 K they hold only for a perfect crystal, since a real one's defects can outnumber so few carriers.", "Each mass is that of one parabolic band with as many holes and the same conductivity or Seebeck coefficient. Those are of the holes alone, and count the undoped crystal's own among them.", "The values without an axis are for grains of all orientations side by side. In so low a symmetry the axes are the conductivity's principal ones, which are found anew at each doping and temperature.", "While one sign of carrier conducts, the coefficient depends on how the relaxation time changes with energy, and not on its length. The second set of values has scattering in proportion to the density of states, which in doped crystals missed measurements by more, nearly always falling short, and sometimes had the wrong sign.", "Doping only moves the Fermi level in the static crystal's bands, which is crude at 10²¹ per cm³. Phonon drag and polarons are left out, and whether the crystal can be so doped or so heated isn't calculated."], "caution": "Some of these results are doubtful; see the notes after them.", "structure": {"cell": {"a": 16.206, "b": 4.212, "c": 7.814, "beta": 110.04}, "sites": [["Ba", "4i", 0.1275, 0, 0.5511], ["Sr", "2a", 0, 0, 0], ["Ga", "4i", 0.3325, 0, 0.0261], ["As", "4i", 0.2122, 0, 0.1787], ["As", "4i", 0.4736, 0, 0.2663]], "relaxed_in": "r²SCAN+rVV10", "starting_structure": "a calculated one from the Alexandria database"}, "values": {"net_doping_per_cm3": [1e+18, 1e+19, 1e+20, 1e+21], "seebeck_coefficient_microvolt_per_K": {"300 K": [499, 303, 129, 40], "600 K": [88, 383, 214, 69], "900 K": [-102, 95, 254, 94]}, "seebeck_coefficient_with_scattering_by_density_of_states_microvolt_per_K": {"300 K": [445, 253, 87, 0], "600 K": [-36, 311, 149, 20], "900 K": [-188, -35, 180, 42]}, "seebeck_coefficient_by_axis_microvolt_per_K": {"best conducting": {"300 K": [498, 302, 124, 32], "600 K": [-282, 387, 201, 58], "900 K": [-294, -149, 249, 83]}, "second": {"300 K": [495, 299, 118, 59], "600 K": [457, 380, 265, 94], "900 K": [329, 365, 281, 119]}, "third": {"300 K": [504, 312, 163, 11], "600 K": [293, 369, 186, 25], "900 K": [81, 225, 223, 52]}}, "conductivity_over_relaxation_time_1e18_per_ohm_m_s": {"300 K": [0.049, 0.48, 4.7, 37], "600 K": [0.12, 0.46, 4.4, 34], "900 K": [0.88, 0.88, 3.9, 30]}, "conductivity_over_relaxation_time_by_axis_1e18_per_ohm_m_s": {"best conducting": {"300 K": [0.094, 0.93, 9.0, 58], "600 K": [0.16, 0.83, 7.9, 51], "900 K": [1.7, 1.3, 6.6, 45]}, "second": {"300 K": [0.028, 0.28, 2.6, 43], "600 K": [0.14, 0.31, 3.1, 39], "900 K": [0.66, 1.0, 3.5, 36]}, "third": {"300 K": [0.024, 0.24, 2.4, 12], "600 K": [0.046, 0.24, 2.2, 11], "900 K": [0.25, 0.32, 1.7, 9.0]}}, "undoped_seebeck_coefficient_microvolt_per_K": {"300 K": -287, "600 K": -162, "900 K": -124}, "undoped_seebeck_coefficient_with_scattering_by_density_of_states_microvolt_per_K": {"300 K": -433, "600 K": -238, "900 K": -202}, "undoped_seebeck_coefficient_by_axis_microvolt_per_K": {"best conducting": {"300 K": -755, "600 K": -427, "900 K": -305}, "second": {"300 K": 478, "600 K": 368, "900 K": 319}, "third": {"300 K": 186, "600 K": 91, "900 K": 60}}, "undoped_conductivity_over_relaxation_time_1e18_per_ohm_m_s": {"300 K": 0.00059, "600 K": 0.12, "900 K": 0.9}, "undoped_conductivity_over_relaxation_time_by_axis_1e18_per_ohm_m_s": {"best conducting": {"300 K": 0.0011, "600 K": 0.23, "900 K": 1.8}, "second": {"300 K": 0.00052, "600 K": 0.096, "900 K": 0.63}, "third": {"300 K": 0.0002, "600 K": 0.038, "900 K": 0.25}}, "undoped_carriers_of_each_sign_per_cm3": {"300 K": 4000000000000000.0, "600 K": 9.2e+17, "900 K": 7.6e+18}, "fermi_level_below_the_valence_band_top_eV": {"300 K": [-0.08, -0.02, 0.06, 0.27], "600 K": [-0.21, -0.11, 0.03, 0.25], "900 K": [-0.24, -0.19, -0.03, 0.23]}, "conductivity_mass_in_electron_masses": {"300 K": [0.58, 0.58, 0.6, 0.75], "600 K": [0.63, 0.63, 0.64, 0.84], "900 K": [0.71, 0.71, 0.73, 0.94]}, "seebeck_mass_in_electron_masses": {"300 K": [1.0, 1.0, 1.1, 1.3], "600 K": [1.1, 1.1, 1.2, 1.2], "900 K": [1.2, 1.2, 1.2, 1.1]}, "highest_power_factor_over_relaxation_time_1e10_W_per_m_K2_s": {"300 K": 8.2, "600 K": 24, "900 K": 35}, "doping_at_that_power_factor_per_cm3": {"300 K": 3e+20, "600 K": 3e+20, "900 K": 4e+20}, "seebeck_coefficient_at_that_power_factor_microvolt_per_K": {"300 K": 74, "600 K": 133, "900 K": 160}, "with_a_coefficient_of_at_least_100_microvolt_per_K": {"highest_power_factor_over_relaxation_time_1e10_W_per_m_K2_s": {"300 K": 8.0}, "doping_at_that_power_factor_per_cm3": {"300 K": 2e+20}, "seebeck_coefficient_at_that_power_factor_microvolt_per_K": {"300 K": 101}}, "gap_of_these_bands_eV": 0.44}, "ground_state": {"method": "r²SCAN+rVV10", "program": "dft", "energy_above_hull_meV_per_atom": 20, "magnetic_order": "none"}, "notes_on_the_results": {"notes": ["The bands are r²SCAN's, corrected by a fit to HSE06's own levels at 37 k-points. Near the edges the fit misses a point that is left out of it by about 2 meV, on average.", "The bands have a gap of 0.44 eV, against a gap of 0.17 eV in r²SCAN with spin–orbit coupling. HSE06 was made self-consistent on a thin k-mesh, which can widen a narrow gap by about 0.05 eV.", "Within 0.3 eV of their top, the valence bands have maxima at a point near k = (1, 0.1, 0) (2 valleys) and at the zone-boundary point k = (1, 0, −0.5) (one valley, 0.10 eV lower). Here k is in the reciprocal axes of the conventional cell. Valleys with a barrier of under 15 meV between them count as one.", "The undoped crystal's own electrons and holes change the coefficient by 10 μV/K or more up to 10¹⁹ per cm³ at 600 K and up to 10¹⁹ at 900 K, and the second set's often at heavier doping and lower temperature too. Those values, of which some even have their sign reversed, hang on the gap, and on giving electrons and holes the same relaxation time.", "The highest power factor is sought among the dopings of 10¹⁷ to 10²¹ per cm³ that give the coefficient the carriers' own sign, and leave the Fermi level within 0.5 eV of the gap. At 300 K its coefficient is under 100 μV/K in size, so the carriers' own conduction of heat would leave a poor thermoelectric.", "The remaining notes are on the crystal's structure and ground state.", "In r²SCAN+rVV10, a gap as narrow as this crystal's is often half the real one, or less."]}, "run_times": {"this_property": ["r²SCAN single point, 2 runs (9 atoms): 9 s (36 k-points) and 16 s (160 k-points) on 4 vCPUs (AMD EPYC).", "r²SCAN single point with band energies (9 atoms, 96 k-points, bands at 138 k-points): 13 s on 16 vCPUs (AMD EPYC).", "r²SCAN single point with band energies (9 atoms, 96 k-points, bands at 31 k-points): 15 s on 4 vCPUs (AMD EPYC).", "r²SCAN+SOC single point with band energies, 10 runs (9 atoms, 80 k-points): from 13 s (bands at 7 k-points) to 51 s (bands at 84 k-points) on 16 vCPUs, summing to 4.5 min.", "Gaussian-process model of a hybrid's correction to the bands, 3 runs: 1 to 2 s each on 4 vCPUs (AMD EPYC), summing to 5 s.", "HSE06+SOC single point with band energies, 2 runs (9 atoms, 16 k-points, light settings): 59 s (bands at 12 k-points) and 2.4 min (bands at 18 k-points) on 16 vCPUs.", "BoltzTraP2, band interpolation and Boltzmann transport (9 atoms, 7 bands, 435 irreducible k-points): 23 s on 4 vCPUs (AMD EPYC).", "BoltzTraP2, band interpolation and search for valleys (9 atoms, 7 bands, 435 irreducible k-points): 16 s on 4 vCPUs (AMD EPYC).", "Together these used 2.3 vCPU-hours."]}}